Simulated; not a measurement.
{"formula": "FeCo2Ge4", "space_group": "C2/m", "property": "magnetic moments under pressure", "method": {"name": "r²SCAN, from cells of slightly less and more volume with the shape and atoms relaxed, at 0 K", "program": "dft", "known_error": "In our tests of r²SCAN on three strongly magnetic metals, the net moment's fall with pressure was within 12% of the measured one in two of them, but three times too small in YFe₂, and in 29 crystals whose d ln m/d ln V was 1 or more, another meta-GGA found no magnetic order in half, and typically differed by a factor of two in the rest."}, "notes": ["The remaining notes are on the crystal's structure and ground state.", "r²SCAN puts the magnetic metals Cr, Fe and Co too low in energy beside many of their compounds, so one that has been made can seem unstable, most of all where that element is among its competing phases.", "r²SCAN can give a metal moments that are too large, or that the real one lacks, and can choose the wrong order."], "values": {"log_moment_slope_with_log_volume": 2.45, "hydrostatic_bulk_modulus_GPa": 125}, "structure": {"cell": {"a": 12.153, "b": 3.029, "c": 6.066, "beta": 114.82}, "sites": [["Fe", "2a", 0, 0, 0], ["Co", "4i", 0.2532, 0, 0.3059], ["Ge", "4i", 0.1508, 0, 0.8529], ["Ge", "4i", 0.4007, 0, 0.6874]], "relaxed_in": "r²SCAN", "starting_structure": "a calculated one from the Alexandria database"}, "ground_state": {"method": "r²SCAN", "program": "dft", "energy_above_hull_meV_per_atom": 171, "magnetic_order": "antiferromagnetic"}, "notes_on_the_results": {"notes": ["With 2% less and more volume (steps of 0.02 in ln V), and the shape and atoms relaxed, in the same magnetic order, the pressure changes by +2.61 and −2.38 GPa, which is a bulk modulus of 125 GPa. Each 1% of volume changes a by 0.33%, b by 0.40% and c by 0.26%, and the angles too.", "The integral of the spin density's size, which is 0.26 μB per atom, changes by −4.58% when squeezed and by +5.20% when stretched, so d ln m/d ln V is 2.45."]}, "run_times": {"this_property": ["r²SCAN relaxation in a fixed cell, 7 runs (14 atoms, 448 k-points, spin-polarised): from 39 s (1 step) to 1.8 min (5 steps) on 16 vCPUs (AMD EPYC), summing to 7.3 min."]}}